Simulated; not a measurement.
{"material": "amorphous Nb₅₅Ti₃₀Ta₁₅ oxide", "family": "optical oxide films and glasses", "design": {"base": "Nb", "second": "Ti", "second_percent": 30, "third": "Ta", "third_percent": 15, "fourth": null, "fourth_percent": 0}, "nominal_atomic_percent": {"Nb": 16.42, "O": 70.15, "Ta": 4.48, "Ti": 8.96}, "method": "The learned potential PET-MAD-S 1.6 cooled 6 melts of about 100 atoms (starting temperature 3600 to 4200 K) at 78 to 92 K/ps, with its pressure corrected to DFT's, to 45% of their starting temperature, and then to 300 K in a few ps. r²SCAN+rVV10 then relaxed each glass's atoms and volume at 0 K. Springs kept the hot anions from pairing. So fast a quench leaves more disorder than a real glass has, and the composition may really crystallise or unmix. VASP then calculated the cells in r²SCAN+rVV10 at one k-point, without spin. A cell counts as relaxed if no force is over 0.15 eV/Å. A learned potential proposes how the ions follow a strain or a field, and directions in which it slides are pinned. That can leave one cell's modulus a fifth too high. The moduli are Voigt's averages, an upper bound. Neighbours are counted within 1.32 times the cation's usual distance to its three nearest anions, and their means are over the cations. The mean bond length averages each kind of bond's median. The formation energy is from the elements' crystals and molecules, whose runs had their own cutoff and k-meshes, with no correction. The electrons' responses are plain r²SCAN's. The spectrum is of independent electrons on a finer mesh, with the empty bands raised by HSE06's shift. Tauc's line is fitted where α is 30,000 to 200,000 per cm, and no gap is given where it ends well below the cells' lowest transitions. The index is at 633 nm, from ε∞ in a finite field, with that spectrum's dispersion.", "check_against_measurements": {"summary": "Against measurements on dense films and bulk glasses of oxides and oxynitrides, this method's mean error, and its root-mean-square error in a change, were: density 1% low and 5% (45 cases); Young's modulus 18% low and 21% (29 cases); index 1% high and 3% (34 cases); dielectric constant κ 3% low and 37% (76 cases); Tauc gap 13% low and 23% (31 cases, and 1 with no value). Over amorphous materials of all sorts, they were 1% high and 2% for 50 bond lengths, and 1% high and 13% for 53 coordination numbers. No formation energy or thermal conductivity was compared.", "properties": {"density": {"bar": "met", "least_change_taken_as_resolved": "12%"}, "Young's modulus": {"bar": "missed, with an error in a change of 21% (23% among films), against a bar of 11% and 64% for predicting no change", "least_change_taken_as_resolved": "26%"}, "refractive index": {"bar": "missed, with an error in a change of 4.1% among films, against a bar of 3.5% and 19% for predicting no change", "least_change_taken_as_resolved": "7%"}, "dielectric constant κ": {"bar": "missed, with an error in a change of 37% (45% among films), against a bar of 15% and 90% for predicting no change", "least_change_taken_as_resolved": "57%"}, "Tauc gap": {"bar": "missed, with an error in a change of 23%, against a bar of 9% and 39% for predicting no change", "least_change_taken_as_resolved": "26%"}, "mean bond length": {"bar": "missed, with an error in a change of 2.7% among films, against a bar of 2% and 22% for predicting no change", "least_change_taken_as_resolved": "4%"}, "mean coordination number": {"bar": "missed, with an error in a change of 13% (15% among films), against a bar of 10% and 69% for predicting no change", "least_change_taken_as_resolved": "17%"}}}, "density_g_per_cm3": {"mean": 4.807, "standard_error": 0.07, "cells": 6}, "youngs_modulus_gpa": {"mean": 88.525, "standard_error": 3.845, "cells": 6}, "refractive_index": {"mean": 2.247, "standard_error": 0.021, "cells": 4}, "static_dielectric_constant": {"mean": 27.677, "standard_error": 0.413, "cells": 4}, "tauc_gap_ev": {"mean": 4.067, "standard_error": 0.017, "cells": 4}, "mean_coordination": {"mean": 5.589, "standard_error": 0.072, "cells": 6}, "mean_bond_length_angstrom": {"mean": 1.945, "standard_error": 0.009, "cells": 6}, "formation_energy_ev_per_atom": {"mean": -2.987, "standard_error": 0.005, "cells": 6}, "reuss_lower_bound_on_youngs_modulus_gpa": 80.602, "neighbours": {"Nb": {"O": {"number": 5.636, "median_distance_angstrom": 1.956}}, "O": {"Nb": {"number": 1.319, "median_distance_angstrom": 1.956}, "Ta": {"number": 0.383, "median_distance_angstrom": 1.984}, "Ti": {"number": 0.676, "median_distance_angstrom": 1.902}}, "Ta": {"O": {"number": 6.0, "median_distance_angstrom": 1.984}}, "Ti": {"O": {"number": 5.296, "median_distance_angstrom": 1.902}}}, "spectrum": {"note": "Near and below the gap it includes the defect states that so fast a quench leaves.", "photon_energy_ev": [3.1, 3.6, 4.1, 4.6, 5.1, 5.6, 6.1, 6.6, 7.1], "epsilon_2": [0.0, 0.0, 0.047, 1.215, 3.755, 5.744, 6.306, 6.092, 5.606]}, "notes_on_the_results": {"remarks": ["HSE06's highest filled and lowest empty levels at Γ, which may be a defect's, lie 4.17, 3.93, 4.23, 4.06 eV apart in the cells. It puts the six levels on each side of the gap 1.10 eV further apart, on average, than r²SCAN does.", "Tauc's line is fitted to the cells' mean r²SCAN spectrum of independent electrons, raised by that much, where α is 30,000 to 200,000 cm⁻¹. α first reaches 10,000 cm⁻¹ at 4.20 eV and 100,000 cm⁻¹ at 4.65 eV.", "The cells' own indices are 2.208, 2.280, 2.287, 2.212, and those cells' mean density is 4.805 g/cm³."]}, "run_times": ["melt and quench on the learned potential PET-MAD-S 1.6 (with VASP's single points, to correct its pressure), 6 runs (97 to 104 atoms): 7,455 to 9,335 s each on 4 vCPUs (AMD EPYC).", "r²SCAN+rVV10 relaxation in VASP, 6 runs (97 to 104 atoms): 465 to 3,120 s each on 16 vCPUs (AMD EPYC, Intel Xeon).", "r²SCAN response to a field in VASP, 4 runs (97 to 104 atoms): 2,469 to 3,696 s each on 16 vCPUs (AMD EPYC, Intel Xeon).", "r²SCAN+rVV10 force constants in VASP, 4 runs (97 to 104 atoms): 577 to 2,102 s each on 16 vCPUs (AMD EPYC, Intel Xeon).", "r²SCAN+rVV10 elastic constants in VASP, 6 runs (97 to 104 atoms): 1,095 to 2,555 s each on 16 vCPUs (AMD EPYC, Intel Xeon).", "HSE06 levels in VASP, 4 runs (97 to 104 atoms): 184 to 455 s each on 16 vCPUs (AMD EPYC, Intel Xeon).", "r²SCAN optical spectrum in VASP, 4 runs (97 to 104 atoms): 727 to 1,179 s each on 16 vCPUs (AMD EPYC, Intel Xeon)."]}